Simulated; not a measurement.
{"pair": "As–W", "atomic_numbers": [33, 74], "series": ["Short-range repulsion between As and another atom", "Short-range repulsion between W and another atom"], "about": "The energy of two neutral atoms as they're pushed together, over that of the separate atoms in the same method. It sets how an ion scatters and slows in plasma etching, sputtering and implantation. Each value is that of the lowest electronic state found with the nuclei at rest. A real collision can be too fast to stay in that state, and can eject electrons, and in a solid the neighbours change the last few eV.", "method": "All-electron calculations in PySCF, spin-unrestricted, with scalar relativity (spin-free X2C), Gaussian nuclei, density fitting and no spin–orbit coupling. The basis is Dyall's uncontracted all-electron triple-zeta one, to which we added even-tempered diffuse functions, and d and f functions in its gaps. It has no counterpoise correction. Of the functionals, r²SCAN is the main one, and only ωB97M-V has a term for dispersion.", "search": "At each distance r²SCAN searched the spins and the numbers of filled σ, π, δ and φ orbitals, in the like double-zeta basis, with real orbitals and the symmetry C2v. It moved one electron at a time, tried the neighbouring distances' configurations and orbitals, and tried opposite spins on the two atoms. The other methods ranked up to twelve of its configurations within 2 eV of its lowest, in that basis. Its own lowest few and each of theirs were then run in the triple-zeta basis, where each method gives its lowest. They all start from r²SCAN's orbitals, so they can miss a state that it puts higher or lacks, as where Hartree–Fock would part the two spins further, or slide into another of the same symmetry. No solution's stability was tested, so one may be a saddle point, and too high. For each free atom, up to eight within 2 eV were run in every method. A d-block atom was also run from every high-spin filling of its s and d orbitals, and of their hybrids. Under about 100 eV, Hartree–Fock then made a like search of its own for the pair, and gives the lower of its two results. MP2 and CCSD(T) weren't run on that search's states.", "correlated_methods": "CCSD(T) is unrestricted MP2 in the triple-zeta basis, plus the difference between CCSD(T) and MP2 in the double-zeta one, without its highest empty orbitals. For the pair it's the lowest over the configurations that are lowest in r²SCAN, ωB97M-V or MP2. A run with an amplitude over 0.6 has broken down, and isn't counted, for the pair or for an atom. CCSD(T) also needs the same Hartree–Fock determinant in both bases. So under 100 eV it isn't given where a jump in the difference between their MP2 correlation energies suggests otherwise, as at about 0.2% of points. MP2 and CCSD(T) correlate the outer 41 of the 107 electrons, and are given only at distances where a gap still lies between those and the rest. In MP2 tests of four heavy pairs that freeze shallow shells, that raised the repulsion by up to 4% at 20 to 110 eV, and by up to 16% at a few eV.", "formulas": "ZBL, Kr–C and Molière aren't calculations of this pair. They're the general screened Coulomb formulas that simulators of sputtering and implantation use, with the last two on Firsov's screening length, as in SDTrimSP's manual (Mutzke et al., report IPP 2019-02).", "numerical_checks": "A sample of 89 pairs was searched again, about twice as widely. Atoms with open d shells are the hardest to search, and there is one such atom in 39 of those pairs, and two in 14. Of the sample's 1845 distances, the second search was over 0.05 eV lower at 5 (at worst by 0.08 eV, for Mg–La at 2.2 Å, or 4% of its energy of 2.11 eV), and the first at 4 (at worst by 0.12 eV, for Br–Zr at 2 Å, or 7.1% of its energy of -1.67 eV). At 24 test geometries of 12 pairs, a much finer grid, exact integrals on the same density, and dropping fewer nearly dependent functions each moved r²SCAN's repulsion by at most 0.004 eV, and at most 0.7%.", "lab_check": "This sort of pair hasn't been checked against measurements, which we have only for pairs of noble gases. Pairs of noble gases missed our check against 26 curves of 14 pairs, which were fitted to the scattering of fast beams between 1954 and 1974, and mostly come from one review (Leonas, Sov. Phys. Usp. 15, 266 (1973)). At the middles of those curves, from 0.4 to 78 eV, r²SCAN's closest approach is off by a mean 5.4% (the mark was 5%, the signed mean is +3.7% and the worst 13%), CCSD(T)'s by 5.4% and the ZBL formula's by 9.7%. In its changes between pairs, of a mean 0.61 Å, r²SCAN is off by 21% (the mark was a third), with the right sign in 219 of the 222 over 0.1 Å.", "doubts": ["All the methods lack spin–orbit coupling, which is strong in W. In rough tests of six pairs with W, Pt, Pb or Bi (smeared r²SCAN without spin, in the double-zeta basis), it raised the repulsion by 8 to 48% at 2 to 5 eV, and moved it by up to 5% near 35 eV, and by at most 0.6% over 200 eV. So the last few eV are probably too low, and the free atom's spin needn't be the real one's.", "Some of these results are doubtful; see the notes after them."], "free_atoms_in_r²SCAN": {"As": {"spin": 3, "highest_filled_level_eV": -6.31}, "W": {"spin": 6, "highest_filled_level_eV": -4.3}}, "energies_eV": [{"distance_Å": 0.35, "r²SCAN": 8407.4, "LDA": 8388.9, "PBE0": 8402.1, "ωB97M-V": 8406.0, "Hartree–Fock": 8407.8, "ZBL": 9337.2, "Kr–C": 8505.0, "Molière": 9640.6}, {"distance_Å": 0.4, "r²SCAN": 5710.8, "LDA": 5696.0, "PBE0": 5707.3, "ωB97M-V": 5710.5, "Hartree–Fock": 5712.7, "ZBL": 6437.7, "Kr–C": 5816.3, "Molière": 6895.5}, {"distance_Å": 0.45, "r²SCAN": 4016.2, "LDA": 4003.9, "PBE0": 4013.8, "ωB97M-V": 4016.5, "Hartree–Fock": 4019.9, "ZBL": 4563.9, "Kr–C": 4084.7, "Molière": 5037.2}, {"distance_Å": 0.5, "r²SCAN": 2887.6, "LDA": 2877.1, "PBE0": 2886.2, "ωB97M-V": 2888.5, "Hartree–Fock": 2893.6, "ZBL": 3309.5, "Kr–C": 2932.4, "Molière": 3737.3}, {"distance_Å": 0.6, "r²SCAN": 1516.5, "LDA": 1509.0, "PBE0": 1515.9, "ωB97M-V": 1517.3, "Hartree–Fock": 1521.2, "ZBL": 1834.0, "Kr–C": 1592.7, "Molière": 2126.1}, {"distance_Å": 0.7, "r²SCAN": 833.5, "LDA": 827.7, "PBE0": 833.3, "ωB97M-V": 834.1, "Hartree–Fock": 837.4, "ZBL": 1071.3, "Kr–C": 912.3, "Molière": 1247.2}, {"distance_Å": 0.8, "r²SCAN": 487.6, "LDA": 482.7, "PBE0": 487.6, "ωB97M-V": 488.1, "Hartree–Fock": 492.1, "ZBL": 650.8, "Kr–C": 542.9, "Molière": 747.4}, {"distance_Å": 0.9, "r²SCAN": 298.1, "LDA": 293.5, "PBE0": 298.1, "ωB97M-V": 298.4, "Hartree–Fock": 303.5, "ZBL": 407.9, "Kr–C": 332.3, "Molière": 455.2}, {"distance_Å": 1.0, "r²SCAN": 186.5, "LDA": 182.3, "PBE0": 186.6, "ωB97M-V": 186.7, "Hartree–Fock": 192.5, "MP2": 184.9, "CCSD(T)": 186.4, "ZBL": 262.3, "Kr–C": 207.5, "Molière": 280.7}, {"distance_Å": 1.1, "r²SCAN": 118.5, "LDA": 114.6, "PBE0": 118.6, "ωB97M-V": 118.6, "Hartree–Fock": 124.6, "MP2": 116.9, "CCSD(T)": 118.3, "ZBL": 172.6, "Kr–C": 131.6, "Molière": 174.8}, {"distance_Å": 1.2, "r²SCAN": 75.91, "LDA": 72.64, "PBE0": 76.28, "ωB97M-V": 76.22, "Hartree–Fock": 81.93, "MP2": 74.75, "CCSD(T)": 75.84, "ZBL": 115.9, "Kr–C": 84.49, "Molière": 109.8}, {"distance_Å": 1.3, "r²SCAN": 48.6, "LDA": 45.57, "PBE0": 48.79, "ωB97M-V": 48.66, "Hartree–Fock": 53.62, "MP2": 47.31, "CCSD(T)": 48.35, "ZBL": 79.22, "Kr–C": 54.72, "Molière": 69.45}, {"distance_Å": 1.4, "r²SCAN": 30.35, "LDA": 27.69, "PBE0": 30.62, "ωB97M-V": 30.47, "Hartree–Fock": 35.31, "MP2": 29.33, "CCSD(T)": 30.21, "ZBL": 55.09, "Kr–C": 35.7, "Molière": 44.19}, {"distance_Å": 1.5, "r²SCAN": 17.88, "LDA": 15.63, "PBE0": 18.18, "ωB97M-V": 18.29, "Hartree–Fock": 22.96, "MP2": 17.0, "CCSD(T)": 17.99, "ZBL": 38.9, "Kr–C": 23.44, "Molière": 28.26}, {"distance_Å": 1.6, "r²SCAN": 9.621, "LDA": 7.512, "PBE0": 9.883, "ωB97M-V": 10.0, "Hartree–Fock": 14.5, "MP2": 8.795, "CCSD(T)": 9.7, "ZBL": 27.85, "Kr–C": 15.46, "Molière": 18.15}, {"distance_Å": 1.8, "r²SCAN": 0.739, "LDA": -1.146, "PBE0": 0.962, "ωB97M-V": 1.104, "Hartree–Fock": 5.219, "MP2": 0.314, "CCSD(T)": 0.776, "ZBL": 14.79, "Kr–C": 6.813, "Molière": 7.574}, {"distance_Å": 2.0, "r²SCAN": -2.62, "LDA": -4.352, "PBE0": -2.415, "ωB97M-V": -2.225, "Hartree–Fock": 1.335, "MP2": -2.388, "CCSD(T)": -2.577, "ZBL": 8.168, "Kr–C": 3.042, "Molière": 3.2}, {"distance_Å": 2.2, "r²SCAN": -3.437, "LDA": -5.031, "PBE0": -3.247, "ωB97M-V": -3.016, "Hartree–Fock": -0.207, "MP2": -2.805, "CCSD(T)": -3.37, "ZBL": 4.648, "Kr–C": 1.372, "Molière": 1.366}], "closest_approach": {"about": "The turning point of a head-on collision with that energy in the centre-of-mass frame, by interpolating each method's energies.", "values": [{"energy_eV": 1, "distance_Å": {"r²SCAN": 1.79, "LDA": 1.729, "PBE0": 1.799, "ωB97M-V": 1.804, "Hartree–Fock": 2.027, "MP2": 1.771, "CCSD(T)": 1.791, "ZBL": 2.784, "Kr–C": 2.28, "Molière": 2.274}, "formulas'_errors_in_%_of_r²SCAN's_distance": {"ZBL": 55.5, "Kr–C": 27.4, "Molière": 27.0}, "of_the_methods_but_Hartree–Fock": {"spread_in_%_of_r²SCAN's_distance": 4.2, "against_ZBL": "all stop the atoms closer together"}}, {"energy_eV": 3, "distance_Å": {"r²SCAN": 1.728, "LDA": 1.681, "PBE0": 1.734, "ωB97M-V": 1.738, "Hartree–Fock": 1.895, "MP2": 1.71, "CCSD(T)": 1.729, "ZBL": 2.361, "Kr–C": 2.003, "Molière": 2.015}, "formulas'_errors_in_%_of_r²SCAN's_distance": {"ZBL": 36.7, "Kr–C": 16.0, "Molière": 16.6}, "of_the_methods_but_Hartree–Fock": {"spread_in_%_of_r²SCAN's_distance": 3.3, "against_ZBL": "all stop the atoms closer together"}}, {"energy_eV": 10, "distance_Å": {"r²SCAN": 1.594, "LDA": 1.564, "PBE0": 1.598, "ωB97M-V": 1.6, "Hartree–Fock": 1.676, "MP2": 1.582, "CCSD(T)": 1.596, "ZBL": 1.931, "Kr–C": 1.706, "Molière": 1.736}, "formulas'_errors_in_%_of_r²SCAN's_distance": {"ZBL": 21.1, "Kr–C": 7.0, "Molière": 8.9}, "of_the_methods_but_Hartree–Fock": {"spread_in_%_of_r²SCAN's_distance": 2.2, "against_ZBL": "all stop the atoms closer together"}}, {"energy_eV": 30, "distance_Å": {"r²SCAN": 1.402, "LDA": 1.385, "PBE0": 1.404, "ωB97M-V": 1.403, "Hartree–Fock": 1.438, "MP2": 1.396, "CCSD(T)": 1.401, "ZBL": 1.577, "Kr–C": 1.441, "Molière": 1.487}, "formulas'_errors_in_%_of_r²SCAN's_distance": {"ZBL": 12.5, "Kr–C": 2.8, "Molière": 6.0}, "of_the_methods_but_Hartree–Fock": {"spread_in_%_of_r²SCAN's_distance": 1.4, "against_ZBL": "all stop the atoms closer together"}}, {"energy_eV": 100, "distance_Å": {"r²SCAN": 1.138, "LDA": 1.13, "PBE0": 1.138, "ωB97M-V": 1.138, "Hartree–Fock": 1.152, "MP2": 1.135, "CCSD(T)": 1.138, "ZBL": 1.238, "Kr–C": 1.162, "Molière": 1.22}, "formulas'_errors_in_%_of_r²SCAN's_distance": {"ZBL": 8.8, "Kr–C": 2.1, "Molière": 7.2}, "of_the_methods_but_Hartree–Fock": {"spread_in_%_of_r²SCAN's_distance": 0.8, "against_ZBL": "all stop the atoms closer together"}}, {"energy_eV": 300, "distance_Å": {"r²SCAN": 0.899, "LDA": 0.896, "PBE0": 0.899, "ωB97M-V": 0.899, "Hartree–Fock": 0.902, "ZBL": 0.969, "Kr–C": 0.921, "Molière": 0.986}, "formulas'_errors_in_%_of_r²SCAN's_distance": {"ZBL": 7.8, "Kr–C": 2.5, "Molière": 9.7}, "of_the_methods_but_Hartree–Fock": {"spread_in_%_of_r²SCAN's_distance": 0.4, "against_ZBL": "all stop the atoms closer together"}}, {"energy_eV": 1000, "distance_Å": {"r²SCAN": 0.668, "LDA": 0.667, "PBE0": 0.668, "ωB97M-V": 0.669, "Hartree–Fock": 0.669, "ZBL": 0.713, "Kr–C": 0.683, "Molière": 0.743}, "formulas'_errors_in_%_of_r²SCAN's_distance": {"ZBL": 6.7, "Kr–C": 2.2, "Molière": 11.1}, "of_the_methods_but_Hartree–Fock": {"spread_in_%_of_r²SCAN's_distance": 0.2, "against_ZBL": "all stop the atoms closer together"}}, {"energy_eV": 3000, "distance_Å": {"r²SCAN": 0.4942, "LDA": 0.4937, "PBE0": 0.4941, "ωB97M-V": 0.4942, "Hartree–Fock": 0.4945, "ZBL": 0.516, "Kr–C": 0.4965, "Molière": 0.538}, "formulas'_errors_in_%_of_r²SCAN's_distance": {"ZBL": 4.4, "Kr–C": 0.5, "Molière": 8.9}, "of_the_methods_but_Hartree–Fock": {"spread_in_%_of_r²SCAN's_distance": 0.1, "against_ZBL": "all stop the atoms closer together"}}]}, "momentum_transfer_cross_section": {"about": "The classical scattering integral of 1 − cos θ over the impact area, at that energy in the centre-of-mass frame, by our own quadrature. A calculated curve counts only where it's positive, so the pair's attraction is left out. The nuclear stopping is the energy that the moving atom loses to one at rest, integrated over the impact area, and so is that area times half its loss in a head-on collision. It's for the elements' mean masses, and leaves out electronic stopping.", "values": [{"energy_eV": 100, "area_Å²": {"r²SCAN": 4.71, "LDA": 4.63, "PBE0": 4.71, "ωB97M-V": 4.71, "Hartree–Fock": 4.82, "MP2": 4.68, "CCSD(T)": 4.7, "ZBL": 5.56, "Kr–C": 4.83, "Molière": 5.26}, "formulas'_errors_in_%_of_r²SCAN's_area": {"ZBL": 18.1, "Kr–C": 2.6, "Molière": 11.7}, "nuclear_stopping": {"As on W": {"energy_in_the_laboratory_eV": 141, "eV_Å²": {"r²SCAN": 273.0, "ZBL": 322.0}}, "W on As": {"energy_in_the_laboratory_eV": 345, "eV_Å²": {"r²SCAN": 669.0, "ZBL": 790.0}}}}, {"energy_eV": 300, "area_Å²": {"r²SCAN": 3.01, "LDA": 2.98, "PBE0": 3.01, "ωB97M-V": 3.01, "Hartree–Fock": 3.04, "ZBL": 3.47, "Kr–C": 3.12, "Molière": 3.53}, "formulas'_errors_in_%_of_r²SCAN's_area": {"ZBL": 15.5, "Kr–C": 3.9, "Molière": 17.3}, "nuclear_stopping": {"As on W": {"energy_in_the_laboratory_eV": 422, "eV_Å²": {"r²SCAN": 522.0, "ZBL": 603.0}}, "W on As": {"energy_in_the_laboratory_eV": 1036, "eV_Å²": {"r²SCAN": 1280.0, "ZBL": 1480.0}}}}, {"energy_eV": 1000, "area_Å²": {"r²SCAN": 1.69, "LDA": 1.69, "PBE0": 1.69, "ωB97M-V": 1.69, "Hartree–Fock": 1.7, "ZBL": 1.94, "Kr–C": 1.78, "Molière": 2.08}, "formulas'_errors_in_%_of_r²SCAN's_area": {"ZBL": 14.7, "Kr–C": 5.0, "Molière": 23.0}, "nuclear_stopping": {"As on W": {"energy_in_the_laboratory_eV": 1408, "eV_Å²": {"r²SCAN": 981.0, "ZBL": 1130.0}}, "W on As": {"energy_in_the_laboratory_eV": 3454, "eV_Å²": {"r²SCAN": 2410.0, "ZBL": 2760.0}}}}, {"energy_eV": 3000, "area_Å²": {"r²SCAN": 0.953, "LDA": 0.951, "PBE0": 0.953, "ωB97M-V": 0.953, "Hartree–Fock": 0.953, "ZBL": 1.06, "Kr–C": 0.975, "Molière": 1.16}, "formulas'_errors_in_%_of_r²SCAN's_area": {"ZBL": 10.9, "Kr–C": 2.3, "Molière": 21.4}, "nuclear_stopping": {"As on W": {"energy_in_the_laboratory_eV": 4223, "eV_Å²": {"r²SCAN": 1660.0, "ZBL": 1840.0}}, "W on As": {"energy_in_the_laboratory_eV": 10361, "eV_Å²": {"r²SCAN": 4060.0, "ZBL": 4500.0}}}}]}, "electronic_states": {"about": "In r²SCAN. The screening is the energy as a share of the bare nuclei's repulsion. The spin is the excess of electrons with one spin over those with the other, or 2S. Where S² is well over S(S + 1), the determinant mixes several spin states, and its spin needn't be the true ground state's. Other methods' spins are given where their lowest configuration's differs. A dipole is positive if the second atom's end is. The next configuration's energy is over the lowest's, and is given only where one that was run lies within 1 eV. It has to differ in its numbers of σ, π, δ or φ electrons, or of doubly filled orbitals.", "values": [{"distance_Å": 0.35, "screening": 0.0837, "electrons": "39 σ, 44 π, 20 δ, 4 φ", "spin": 1, "S²": 0.75, "highest_filled_level_eV": -2.23, "dipole_D": 2.08, "next_configuration_eV": 0.77, "starts_tried": 7}, {"distance_Å": 0.4, "screening": 0.065, "electrons": "39 σ, 44 π, 20 δ, 4 φ", "spin": 1, "S²": 0.75, "highest_filled_level_eV": -2.04, "dipole_D": 3.89, "next_configuration_eV": 0.13, "starts_tried": 8}, {"distance_Å": 0.45, "screening": 0.0514, "electrons": "38 σ, 45 π, 20 δ, 4 φ", "spin": 1, "S²": 0.76, "highest_filled_level_eV": -1.99, "dipole_D": -2.01, "next_configuration_eV": 0.29, "starts_tried": 8}, {"distance_Å": 0.5, "screening": 0.0411, "electrons": "39 σ, 44 π, 20 δ, 4 φ", "spin": 1, "S²": 0.75, "highest_filled_level_eV": -2.55, "dipole_D": -1.84, "next_configuration_eV": 0.71, "starts_tried": 6}, {"distance_Å": 0.6, "screening": 0.0259, "electrons": "39 σ, 44 π, 20 δ, 4 φ", "spin": 1, "S²": 0.75, "highest_filled_level_eV": -4.3, "dipole_D": 0.32, "starts_tried": 6}, {"distance_Å": 0.7, "screening": 0.0166, "electrons": "39 σ, 44 π, 20 δ, 4 φ", "spin": 1, "S²": 0.75, "highest_filled_level_eV": -4.19, "dipole_D": -0.16, "starts_tried": 6}, {"distance_Å": 0.8, "screening": 0.0111, "electrons": "39 σ, 44 π, 20 δ, 4 φ", "spin": 1, "S²": 0.75, "highest_filled_level_eV": -4.21, "dipole_D": -0.26, "starts_tried": 6}, {"distance_Å": 0.9, "screening": 0.00763, "electrons": "39 σ, 44 π, 20 δ, 4 φ", "spin": 1, "S²": 0.75, "highest_filled_level_eV": -4.32, "dipole_D": -0.22, "starts_tried": 8}, {"distance_Å": 1.0, "screening": 0.0053, "electrons": "39 σ, 44 π, 20 δ, 4 φ", "spin": 1, "S²": 0.75, "highest_filled_level_eV": -4.45, "dipole_D": -0.15, "starts_tried": 15}, {"distance_Å": 1.1, "screening": 0.00371, "electrons": "39 σ, 44 π, 20 δ, 4 φ", "spin": 1, "S²": 0.75, "highest_filled_level_eV": -4.05, "dipole_D": -0.07, "next_configuration_eV": 0.29, "starts_tried": 19}, {"distance_Å": 1.2, "screening": 0.00259, "electrons": "40 σ, 44 π, 19 δ, 4 φ", "spin": 1, "S²": 1.02, "highest_filled_level_eV": -4.39, "dipole_D": -1.17, "spin_in_other_methods": {"Hartree–Fock": 3}, "next_configuration_eV": 0.47, "starts_tried": 32}, {"distance_Å": 1.3, "screening": 0.0018, "electrons": "41 σ, 44 π, 18 δ, 4 φ", "spin": 3, "S²": 3.77, "highest_filled_level_eV": -4.26, "dipole_D": -1.37, "spin_in_other_methods": {"Hartree–Fock": 5}, "next_configuration_eV": 0.12, "starts_tried": 41}, {"distance_Å": 1.4, "screening": 0.00121, "electrons": "41 σ, 44 π, 18 δ, 4 φ", "spin": 3, "S²": 3.77, "highest_filled_level_eV": -4.18, "dipole_D": -0.55, "spin_in_other_methods": {"Hartree–Fock": 5}, "next_configuration_eV": 0.74, "starts_tried": 26}, {"distance_Å": 1.5, "screening": 0.000763, "electrons": "41 σ, 44 π, 18 δ, 4 φ", "spin": 3, "S²": 3.76, "highest_filled_level_eV": -4.55, "dipole_D": 0.82, "next_configuration_eV": 0.98, "starts_tried": 25}, {"distance_Å": 1.6, "screening": 0.000438, "electrons": "41 σ, 44 π, 18 δ, 4 φ", "spin": 3, "S²": 3.77, "highest_filled_level_eV": -5.03, "dipole_D": 1.55, "next_configuration_eV": 0.81, "starts_tried": 26}, {"distance_Å": 1.8, "screening": 3.78e-05, "electrons": "41 σ, 44 π, 18 δ, 4 φ", "spin": 3, "S²": 3.79, "highest_filled_level_eV": -4.9, "dipole_D": 2.51, "next_configuration_eV": 0.75, "starts_tried": 25}, {"distance_Å": 2.0, "screening": -0.000149, "electrons": "41 σ, 44 π, 18 δ, 4 φ", "spin": 3, "S²": 3.86, "highest_filled_level_eV": -5.0, "dipole_D": 3.1, "next_configuration_eV": 0.87, "starts_tried": 27}, {"distance_Å": 2.2, "screening": -0.000215, "electrons": "41 σ, 44 π, 18 δ, 4 φ", "spin": 3, "S²": 4.12, "highest_filled_level_eV": -5.14, "dipole_D": 3.42, "starts_tried": 25}]}, "convergence_with_the_basis": [{"distance_Å": 0.5, "r²SCAN_eV": {"double_zeta": 2916.4, "triple_zeta": 2887.6, "quadruple_zeta": 2882.4}, "triple_over_quadruple_in_%": 0.2}, {"distance_Å": 0.9, "r²SCAN_eV": {"double_zeta": 301.6, "triple_zeta": 298.1, "quadruple_zeta": 296.3}, "triple_over_quadruple_in_%": 0.6}, {"distance_Å": 1.4, "r²SCAN_eV": {"double_zeta": 30.54, "triple_zeta": 30.35, "quadruple_zeta": 30.11}, "triple_over_quadruple_in_%": 0.8}, {"distance_Å": 1.6, "r²SCAN_eV": {"double_zeta": 9.707, "triple_zeta": 9.621, "quadruple_zeta": 9.534}, "triple_over_quadruple_in_%": 0.9}], "against_VASP": {"about": "How close VASP's PAW files can come. These are other runs than those above: r²SCAN without spin and with Fermi smearing of 0.3 eV, for the pair and its atoms, so that both codes treat spin and occupations alike. The values are free energies. VASP had its PBE-made files, a cubic box of 11 Å and the stated cutoff. Its error is against PySCF with all electrons, and includes those of its frozen cores, its overlapping spheres, its cutoff and its box, and that of PySCF's basis. The box's reached 3.5% in tests with Cs, at 3 eV. VASP's error is given as a percentage only where the all-electron repulsion is over 3 eV. A null is a run that didn't converge or finish, as VASP's may not where its spheres overlap far.", "values": [{"distance_Å": 1.1, "all_electrons_eV": 114.6, "VASP_eV": {"As and W at 400 eV": 57.19, "As_d and W_sv at 400 eV": 117.0, "As_sv_GW and W_sv_GW at 900 eV": 122.5}, "error_in_%": {"As and W at 400 eV": -50.1, "As_d and W_sv at 400 eV": 2.1, "As_sv_GW and W_sv_GW at 900 eV": 6.9}}, {"distance_Å": 1.2, "all_electrons_eV": 72.25, "VASP_eV": {"As and W at 400 eV": 41.48, "As_d and W_sv at 400 eV": 71.3, "As_sv_GW and W_sv_GW at 900 eV": 74.47}, "error_in_%": {"As and W at 400 eV": -42.6, "As_d and W_sv at 400 eV": -1.3, "As_sv_GW and W_sv_GW at 900 eV": 3.1}}, {"distance_Å": 1.3, "all_electrons_eV": 45.32, "VASP_eV": {"As and W at 400 eV": 29.44, "As_d and W_sv at 400 eV": 43.57, "As_sv_GW and W_sv_GW at 900 eV": 45.8}, "error_in_%": {"As and W at 400 eV": -35.0, "As_d and W_sv at 400 eV": -3.9, "As_sv_GW and W_sv_GW at 900 eV": 1.1}}, {"distance_Å": 1.4, "all_electrons_eV": 27.27, "VASP_eV": {"As and W at 400 eV": 19.7, "As_d and W_sv at 400 eV": 26.15, "As_sv_GW and W_sv_GW at 900 eV": 27.43}, "error_in_%": {"As and W at 400 eV": -27.8, "As_d and W_sv at 400 eV": -4.1, "As_sv_GW and W_sv_GW at 900 eV": 0.6}}, {"distance_Å": 1.5, "all_electrons_eV": 14.99, "VASP_eV": {"As and W at 400 eV": 11.63, "As_d and W_sv at 400 eV": 14.63, "As_sv_GW and W_sv_GW at 900 eV": 15.09}, "error_in_%": {"As and W at 400 eV": -22.4, "As_d and W_sv at 400 eV": -2.4, "As_sv_GW and W_sv_GW at 900 eV": 0.7}}, {"distance_Å": 1.6, "all_electrons_eV": 6.726, "VASP_eV": {"As and W at 400 eV": 5.28, "As_d and W_sv at 400 eV": 6.816, "As_sv_GW and W_sv_GW at 900 eV": 6.795}, "error_in_%": {"As and W at 400 eV": -21.5, "As_d and W_sv at 400 eV": 1.3, "As_sv_GW and W_sv_GW at 900 eV": 1.0}}, {"distance_Å": 1.8, "all_electrons_eV": -2.135, "VASP_eV": {"As and W at 400 eV": -2.465, "As_d and W_sv at 400 eV": -1.933, "As_sv_GW and W_sv_GW at 900 eV": -2.113}}, {"distance_Å": 2.0, "all_electrons_eV": -5.361, "VASP_eV": {"As and W at 400 eV": -5.473, "As_d and W_sv at 400 eV": -5.297, "As_sv_GW and W_sv_GW at 900 eV": -5.351}}, {"distance_Å": 2.2, "all_electrons_eV": -5.969, "VASP_eV": {"As and W at 400 eV": -5.997, "As_d and W_sv at 400 eV": -5.941, "As_sv_GW and W_sv_GW at 900 eV": -5.958}}, {"distance_Å": 2.4, "all_electrons_eV": -5.453, "VASP_eV": {"As and W at 400 eV": -5.439, "As_d and W_sv at 400 eV": -5.429, "As_sv_GW and W_sv_GW at 900 eV": -5.436}}]}, "notes_on_the_results": {"doubts": ["At 1.2 Å a coupled-cluster amplitude is over 0.25, so one determinant describes the pair poorly, and MP2 and CCSD(T) are less sure there."]}, "run_times": ["a free atom's levels in PySCF, in r²SCAN and then Hartree–Fock, to choose its frozen core, 2 runs (1 atoms): 3 to 18 s each on 16 vCPUs (AMD EPYC, Intel Xeon).", "all-electron runs of a free atom in PySCF: a search of its configurations in r²SCAN, and then LDA, PBE0, ωB97M-V, Hartree–Fock, MP2 and CCSD(T), 2 runs (1 atoms): 27 to 366 s each on 16 vCPUs (Intel Xeon).", "all-electron runs of the pair at each distance in PySCF: a search of its configurations in r²SCAN, and then LDA, PBE0, ωB97M-V, Hartree–Fock, MP2 and CCSD(T) (2 atoms): 5,771 s on 32 vCPUs (AMD EPYC).", "a search of the pair's configurations, in all-electron Hartree–Fock in PySCF (2 atoms): 2,018 s on 32 vCPUs (AMD EPYC).", "all-electron runs of a free atom in PySCF, from each high-spin filling of its s and d orbitals: r²SCAN, LDA, PBE0, ωB97M-V, Hartree–Fock, MP2 and CCSD(T) (1 atoms): 236 s on 16 vCPUs (Intel Xeon).", "all-electron r²SCAN single points without spin in PySCF, of the pair and its atoms (2 atoms): 282 s on 16 vCPUs (AMD EPYC)."]}